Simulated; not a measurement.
{"formula": "Tl2CO3", "space_group": "C2/m", "property": "one free layer's structure and bands, and the energy to peel it off the crystal", "method": {"name": "r²SCAN+rVV10, with HSE06 for the gap that is marked so", "program": "dft", "known_error": "In our tests its exfoliation energies lay within the wide scatter of measurements for three crystals and 35% under the one measurement for a fourth, the gaps of 11 monolayers were on average a fifth narrower than tunnelling spectra give on a substrate (which itself narrows them), and the ionisation energies of three dichalcogenides were within 0.15 eV of the usual values on a substrate, so that with the narrow gaps their affinities came out 0.4 to 0.6 eV too large, while wide-gap BN's ionisation energy was 1.5 eV too small. Those tests were all without HSE06."}, "notes": ["The layer's other figures leave out spin–orbit coupling.", "The layer was relaxed with about 14 Å of vacuum between its images, keeping its symmetry, and wasn't tested for distortions or unstable vibrations. Its cell is converged to about 0.3% by its stress, with any steps made between relaxations in fixed cells.", "The space group and the ground state are the bulk crystal's, as are the sizes of the errors in the later notes, though their warnings about the method hold for the layer too.", "The remaining notes are on the crystal's structure and ground state.", "The gap in r²SCAN+rVV10 is typically 20 to 30% too narrow, by our tests.", "With spin–orbit coupling a gap in r²SCAN+rVV10 is usually too narrow, so it needn't be nearer the real one than the gap without."], "caution": "Some of these results are doubtful; see the notes after them.", "structure": {"free_layer": {"layer_group_in_its_standard_setting": "p2_1/m11", "cell": {"a": 5.277, "b": 7.344, "gamma": 90.0}, "columns": ["element", "x", "y", "height_Å"], "atoms": [["Tl", 0.25, 0.9449, -1.71], ["Tl", 0.75, 0.3658, -1.325], ["Tl", 0.25, 0.6342, 1.325], ["Tl", 0.75, 0.0551, 1.71], ["C", 0.75, 0.7743, -0.751], ["C", 0.25, 0.2257, 0.751], ["O", 0.5386, 0.6849, -0.769], ["O", 0.9614, 0.6849, -0.769], ["O", 0.75, 0.9487, -0.744], ["O", 0.25, 0.0513, 0.744], ["O", 0.0386, 0.315, 0.769], ["O", 0.4614, 0.315, 0.769]], "relaxed_in": "r²SCAN+rVV10"}, "bulk_crystal": {"cell": {"a": 12.233, "b": 5.34, "c": 7.462, "beta": 122.83}, "sites": [["Tl", "4i", 0.0825, 0, 0.3056], ["Tl", "4i", 0.3652, 0, 0.2401], ["C", "4i", 0.3386, 0, 0.8064], ["O", "4i", 0.3333, 0, 0.6302], ["O", "8j", 0.1582, 0.2906, 0.103]], "relaxed_in": "r²SCAN+rVV10", "starting_structure": "a calculated one from the Materials Project"}}, "values": {"exfoliation_energy_meV_per_Å2": 21.7, "exfoliation_energy_meV_per_atom": 72, "layer_band_gap_eV": 3.77, "layer_gap_is_direct": false, "layer_least_direct_gap_eV": 3.98, "layer_valence_top_at": "Γ", "layer_conduction_bottom_at": "a point 0.9 of the way from Γ to S", "layer_band_gap_hse06_eV": 4.52, "layer_band_gap_with_spin_orbit_eV": 3.66, "layer_ionisation_energy_eV": 5.61, "layer_electron_affinity_eV": 1.84, "layer_magnetic_order": "none", "layer_thickness_between_outermost_nuclei_Å": 3.42, "layer_strain_when_freed_percent": {"least": -1.6, "greatest": -1.2}, "layer_spacing_in_the_crystal_Å": 5.14, "shortest_contact_between_layers_Å": 3.26}, "ground_state": {"method": "r²SCAN+rVV10", "program": "dft", "energy_above_hull_meV_per_atom": 0, "magnetic_order": "none"}, "notes_on_the_results": {"notes": ["Where the edges lie is less sure than the gap, since other valleys may come close.", "In HSE06, by the DFT code, at the same positions and without spin–orbit coupling, the layer's gap is 4.52 eV, indirect by 0.14 eV. The crystal's gap in HSE06 is 3.60 eV.", "In the DFT code's r²SCAN+rVV10, the layer's gap is 3.66 eV with spin–orbit coupling and 3.77 eV without.", "The shortest contact between the crystal's layers is Tl–O, which may be partly a chemical bond, unlike those in the van der Waals crystals of our tests."]}, "run_times": {"this_property": ["r²SCAN+rVV10 single point, 14 runs (12 atoms): from 9 s to 16 s (both of those: 90 k-points) on 4 vCPUs (AMD EPYC), summing to 3.2 min.", "r²SCAN+rVV10 single point (12 atoms, 90 k-points): 6 s on 16 vCPUs (AMD EPYC).", "r²SCAN+rVV10 relaxation in a fixed cell, 5 runs (12 atoms, 15 k-points, cell with vacuum): from 8 s (5 steps) to 12 s (7 steps) on 16 vCPUs (AMD EPYC), summing to 49 s.", "r²SCAN+rVV10 single point with band energies, 4 runs (12 atoms, 15 k-points, cell with vacuum): from 9 s (bands at 26 k-points) to 10 s (bands at 41 k-points) on 16 vCPUs (AMD EPYC), summing to 38 s.", "r²SCAN+rVV10 single point with band energies, 2 runs (12 atoms, 15 k-points, bands at 9 k-points, cell with vacuum): 13 to 15 s each on 4 vCPUs (AMD EPYC).", "HSE06 single point with band energies, 2 runs (12 atoms): 8 s (30 k-points, bands at 5 k-points) and 20 s (8 k-points, bands at 2 k-points, cell with vacuum) on 16 vCPUs (AMD EPYC).", "r²SCAN+rVV10+SOC single point with band energies, 2 runs (12 atoms, 12 k-points, cell with vacuum): 19 s (with a search for the band edges over many further k-points) and 25 s (bands at 15 k-points) on 16 vCPUs (AMD EPYC).", "Together these used 59 vCPU-minutes."]}}